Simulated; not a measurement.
{"material": "amorphous Ho₀.₇Ga₀.₃O₁.₅ on 4H-SiC", "family": "amorphous insulators on GaN and silicon carbide", "design": {"channel": "4H-SiC", "host": "Ho", "guest": "Ga", "share": 0.3, "nitrogen": 0}, "what": "one cell of amorphous Ho₀.₇Ga₀.₃O₁.₅", "formula": "Ga12Ho28O60", "method": "Quenched from the melt with the learned potential PET-MAD, which also gave the vibrations, and relaxed with its cell in r²SCAN (our DFT code). The gap with vibrations is from one snapshot, so its difference from the gap at rest is noisy. A gap is at Γ. It passes over one filled level for every 20 anions, and up to as many empty ones that are spread over fewer than ten atoms. The optical permittivity is from r²SCAN in VASP.", "check_against_measurements": {"summary": "Barriers for holes were compared with 18 photoemission values from three groups, mostly of simple oxides on GaN. A change of insulator within one group's values was 0.63 eV off, against 1.03 eV for predicting no change, but among the metal oxides alone it was hardly better than predicting no change. Barriers for electrons failed the same check (1.6 eV off, no better than no change), and oxynitrides, the interface's own dipole and the other properties are unchecked.", "properties": {"barrier for holes": {"bar": "missed, with an error in a change of 0.63 eV, where 0.5 was allowed and predicting no change gives 1.03", "least_change_taken_as_resolved": "0.65 eV"}}, "failed": {"barrier for electrons": "an error in a change of 1.63 eV, against a bar of 0.50 and 1.60 for predicting no change"}}, "known_limit": "Against 12 measured cases on GaN and SiC, ten of this method's conduction edges were within about 0.8 eV, as often high as low. MgO's was about 3 eV too low, and that of an oxide of Al and Ti 1.5 eV too high. So a change in the barrier for electrons between insulators was no better than predicting none. Where our DFT code holds a lanthanide's 4f shell in the core, it uses pslibrary's PAW files with an added f projector. That projector was set by agreement with VASP, so a repeat in VASP isn't wholly independent.", "caveats": ["The learned potential treated Ho as Y. DFT has Ho with its 4f shell in the core, so the edges leave out any 4f levels.", "By our own rule, a cell is partly crystallised if its cations' strongest Bragg peak is over half a perfect crystal's. Glassy ones have 0.15 to 0.4 of it, and some lie between.", "The hybrid's gaps of these glasses can miss those of real films by about 2 eV either way. Silica's is 9.9 eV against a measured 8.9 (Afanas'ev and Stesmans, 2000), and MgO's barriers on GaN are 2.3 eV for holes and 0.1 for electrons, against a measured 1.2 and 2.8 (Supardan and colleagues, 2019)."], "quench_ps": 13.8, "partly_crystallised": false, "density_g_cm3": 7.42, "optical_permittivity_zz": 3.577, "gap_ev": {"r2scan": 3.731, "hse06": 4.773, "dielectric_dependent_pbe0": 5.782, "dielectric_dependent_pbe0_with_vibrations": 5.514}, "cations": {"Ga": {"anions_around": 4.167, "median_bond_angstrom": 1.856}, "Ho": {"anions_around": 6.107, "median_bond_angstrom": 2.262}}, "largest_force_left_ev_angstrom": 0.022, "structure_from_learned_potential": {"lattice_angstrom": [[11.441, 0.0, 0.0], [0.0, 11.441, 0.0], [0.0, 0.0, 11.441]], "sites_fractional": [["O", 0.7181, 0.0373, 0.2846], ["Ga", 0.6264, 0.324, 0.4004], ["Ho", 0.0358, 0.8856, 0.7853], ["O", 0.0824, 0.5449, 0.9504], ["Ga", 0.5067, 0.6398, 0.7632], ["O", 0.096, 0.5105, 0.6864], ["Ho", 0.807, 0.1951, 0.2202], ["Ga", 0.4764, 0.6327, 0.0456], ["O", 0.009, 0.0738, 0.8252], ["Ho", 0.7923, 0.6978, 0.7572], ["Ho", 0.1848, 0.3486, 0.6147], ["O", 0.6569, 0.3513, 0.2419], ["O", 0.4837, 0.9929, 0.3169], ["O", 0.3597, 0.6605, 0.3888], ["O", 0.6616, 0.4741, 0.4553], ["Ho", 0.9405, 0.687, 0.2756], ["O", 0.1672, 0.3474, 0.2675], ["O", 0.921, 0.3389, 0.975], ["Ho", 0.6411, 0.8625, 0.2363], ["O", 0.9437, 0.3241, 0.265], ["O", 0.2871, 0.477, 0.5149], ["Ho", 0.6301, 0.1434, 0.693], ["O", 0.1609, 0.8328, 0.9165], ["O", 0.1978, 0.123, 0.313], ["O", 0.2409, 0.8571, 0.1576], ["O", 0.7911, 0.7973, 0.3269], ["O", 0.6717, 0.0092, 0.5267], ["O", 0.5229, 0.2345, 0.8326], ["O", 0.8411, 0.4482, 0.6343], ["Ho", 0.8595, 0.9575, 0.4143], ["Ho", 0.0351, 0.4311, 0.1203], ["Ho", 0.6254, 0.8783, 0.9121], ["O", 0.5714, 0.3381, 0.639], ["O", 0.8584, 0.843, 0.8747], ["O", 0.3058, 0.0765, 0.8468], ["O", 0.8066, 0.1995, 0.7284], ["Ho", 0.2504, 0.5103, 0.3235], ["O", 0.0234, 0.8622, 0.3499], ["Ho", 0.2539, 0.4786, 0.8995], ["Ho", 0.1277, 0.8808, 0.511], ["O", 0.9693, 0.5761, 0.4415], ["O", 0.5188, 0.7112, 0.9095], ["O", 0.7224, 0.8378, 0.0701], ["Ho", 0.3708, 0.8321, 0.2975], ["Ga", 0.872, 0.8791, 0.0325], ["O", 0.0319, 0.283, 0.4935], ["Ho", 0.5357, 0.8629, 0.5769], ["Ho", 0.1599, 0.1918, 0.8831], ["Ga", 0.3134, 0.6341, 0.5471], ["O", 0.9609, 0.0955, 0.3108], ["Ho", 0.9658, 0.1559, 0.6455], ["Ho", 0.0715, 0.9767, 0.1929], ["O", 0.1682, 0.6978, 0.535], ["Ho", 0.846, 0.1526, 0.9167], ["O", 0.9584, 0.7323, 0.6686], ["O", 0.2388, 0.1572, 0.587], ["Ho", 0.2658, 0.2266, 0.157], ["Ho", 0.5429, 0.6034, 0.3508], ["O", 0.1142, 0.5919, 0.2134], ["O", 0.4183, 0.707, 0.6425], ["O", 0.6393, 0.8203, 0.7279], ["O", 0.5674, 0.4969, 0.058], ["Ho", 0.299, 0.9442, 0.9862], ["Ga", 0.4545, 0.3537, 0.7563], ["O", 0.9051, 0.0357, 0.0724], ["O", 0.6395, 0.5944, 0.6844], ["Ga", 0.302, 0.0439, 0.6908], ["O", 0.4504, 0.0331, 0.6244], ["Ho", 0.3472, 0.0986, 0.4389], ["Ga", 0.0629, 0.226, 0.3412], ["Ho", 0.1463, 0.7027, 0.0539], ["Ga", 0.6808, 0.4554, 0.6228], ["Ga", 0.519, 0.3853, 0.1652], ["Ho", 0.9562, 0.4471, 0.8096], ["O", 0.6763, 0.0577, 0.8677], ["O", 0.2933, 0.327, 0.7738], ["O", 0.4302, 0.5049, 0.8059], ["O", 0.8723, 0.5387, 0.1586], ["Ga", 0.6056, 0.0752, 0.3942], ["O", 0.7641, 0.2432, 0.4248], ["O", 0.7189, 0.2354, 0.0458], ["Ho", 0.7602, 0.4534, 0.0346], ["O", 0.0577, 0.2898, 0.7514], ["O", 0.966, 0.9794, 0.5743], ["O", 0.5149, 0.2094, 0.417], ["O", 0.509, 0.7141, 0.1847], ["Ga", 0.0353, 0.6185, 0.5838], ["O", 0.8065, 0.5499, 0.8781], ["O", 0.1941, 0.3343, 0.0147], ["O", 0.4454, 0.2546, 0.1141], ["O", 0.9879, 0.8054, 0.1166], ["Ho", 0.8823, 0.4039, 0.4434], ["O", 0.4893, 0.9679, 0.0182], ["O", 0.299, 0.9174, 0.4471], ["Ho", 0.5536, 0.1503, 0.9922], ["O", 0.3192, 0.6033, 0.0313], ["O", 0.5569, 0.7821, 0.4058], ["O", 0.1934, 0.9277, 0.6833], ["O", 0.429, 0.4624, 0.2727], ["O", 0.1854, 0.085, 0.0584]]}, "structure_after_r2scan": {"lattice_angstrom": [[11.277, 0.121, -0.386], [0.121, 11.406, -0.045], [-0.386, -0.045, 11.176]], "sites_fractional": [["O", 0.7204, 0.0285, 0.2874], ["Ga", 0.6325, 0.3126, 0.4292], ["Ho", 0.018, 0.9007, 0.776], ["O", 0.0714, 0.5423, 0.9542], ["Ga", 0.5114, 0.647, 0.7611], ["O", 0.1087, 0.5155, 0.708], ["Ho", 0.804, 0.1767, 0.2066], ["Ga", 0.4774, 0.6237, 0.0443], ["O", 0.9923, 0.0835, 0.8257], ["Ho", 0.7893, 0.6955, 0.7586], ["Ho", 0.1745, 0.3517, 0.6076], ["O", 0.6633, 0.3128, 0.2648], ["O", 0.4806, 0.9864, 0.3115], ["O", 0.3576, 0.6566, 0.3909], ["O", 0.6775, 0.4742, 0.4442], ["Ho", 0.9541, 0.6851, 0.2808], ["O", 0.1674, 0.3406, 0.2632], ["O", 0.916, 0.3365, 0.9737], ["Ho", 0.6425, 0.8515, 0.2372], ["O", 0.9368, 0.3111, 0.2507], ["O", 0.2804, 0.481, 0.5198], ["Ho", 0.6265, 0.1531, 0.6766], ["O", 0.1442, 0.8301, 0.9116], ["O", 0.1992, 0.1161, 0.3072], ["O", 0.2428, 0.8587, 0.151], ["O", 0.8004, 0.7893, 0.3314], ["O", 0.677, 0.9994, 0.5325], ["O", 0.5296, 0.2512, 0.81], ["O", 0.8555, 0.4632, 0.6294], ["Ho", 0.8705, 0.9491, 0.4171], ["Ho", 0.0362, 0.4289, 0.118], ["Ho", 0.6221, 0.8805, 0.9112], ["O", 0.571, 0.351, 0.6113], ["O", 0.8534, 0.8488, 0.8721], ["O", 0.3283, 0.1035, 0.8661], ["O", 0.7943, 0.2265, 0.7364], ["Ho", 0.2588, 0.4994, 0.3241], ["O", 0.0389, 0.8607, 0.3602], ["Ho", 0.2419, 0.4832, 0.8808], ["Ho", 0.1474, 0.8954, 0.5278], ["O", 0.9858, 0.5678, 0.4442], ["O", 0.5318, 0.704, 0.9168], ["O", 0.725, 0.8366, 0.0733], ["Ho", 0.3724, 0.8266, 0.2989], ["Ga", 0.8713, 0.8798, 0.0338], ["O", 0.0273, 0.2879, 0.4832], ["Ho", 0.5283, 0.8663, 0.575], ["Ho", 0.1513, 0.1904, 0.8751], ["Ga", 0.3096, 0.638, 0.5507], ["O", 0.9625, 0.087, 0.3176], ["Ho", 0.9327, 0.1784, 0.6252], ["Ho", 0.076, 0.9751, 0.1954], ["O", 0.1661, 0.7125, 0.5605], ["Ho", 0.8344, 0.1568, 0.9133], ["O", 0.9476, 0.7337, 0.6699], ["O", 0.2469, 0.1649, 0.5804], ["Ho", 0.2655, 0.2218, 0.1492], ["Ho", 0.5439, 0.5999, 0.3562], ["O", 0.1208, 0.5892, 0.2127], ["O", 0.415, 0.7217, 0.6434], ["O", 0.6299, 0.8103, 0.7317], ["O", 0.5701, 0.4861, 0.0737], ["Ho", 0.2887, 0.9415, 0.9747], ["Ga", 0.4504, 0.369, 0.7349], ["O", 0.8986, 0.0374, 0.0778], ["O", 0.6356, 0.5946, 0.6732], ["Ga", 0.3155, 0.0677, 0.7038], ["O", 0.4568, 0.0409, 0.6328], ["Ho", 0.3532, 0.0968, 0.4407], ["Ga", 0.0621, 0.2209, 0.3364], ["Ho", 0.1442, 0.7006, 0.05], ["Ga", 0.6942, 0.4588, 0.6187], ["Ga", 0.5293, 0.3669, 0.1753], ["Ho", 0.9515, 0.4435, 0.8116], ["O", 0.6657, 0.059, 0.8556], ["O", 0.2929, 0.3308, 0.7667], ["O", 0.422, 0.5166, 0.7907], ["O", 0.8708, 0.5312, 0.174], ["Ga", 0.6074, 0.0618, 0.3927], ["O", 0.7807, 0.245, 0.479], ["O", 0.7051, 0.2381, 0.039], ["Ho", 0.7582, 0.4476, 0.0323], ["O", 0.0499, 0.2906, 0.7367], ["O", 0.9756, 0.9886, 0.583], ["O", 0.5223, 0.1952, 0.4323], ["O", 0.5081, 0.707, 0.1883], ["Ga", 0.0374, 0.6216, 0.5964], ["O", 0.7993, 0.5453, 0.8783], ["O", 0.1886, 0.3328, 0.0052], ["O", 0.4451, 0.2451, 0.1113], ["O", 0.9913, 0.8036, 0.1222], ["Ho", 0.8765, 0.4126, 0.4151], ["O", 0.4834, 0.9634, 0.0077], ["O", 0.3194, 0.9128, 0.4615], ["Ho", 0.529, 0.1496, 0.9657], ["O", 0.3171, 0.6037, 0.0192], ["O", 0.5605, 0.7791, 0.4079], ["O", 0.2027, 0.9544, 0.7136], ["O", 0.437, 0.448, 0.2811], ["O", 0.1775, 0.0812, 0.051]]}, "run_times": ["r²SCAN and HSE06 on the channel's crystal in our DFT code (8 atoms): 8 s on 16 vCPUs (Intel Xeon).", "melt, quench and vibrations of the glass with PET-MAD, 6 runs (100 atoms): 2,254 to 2,942 s each on 4 vCPUs (AMD EPYC).", "r²SCAN relaxation of the glass in our DFT code, 6 runs (100 atoms): 134 to 312 s each on 16 vCPUs (AMD EPYC, Intel Xeon).", "levels of the glass in our DFT code, once with HSE06 and twice with dielectric-dependent PBE0, 6 runs (100 atoms): 242 to 301 s each on 16 vCPUs (AMD EPYC).", "melt and quench of the insulator on the channel with PET-MAD, 10 runs (280 atoms): 813 to 2,110 s each on 16 vCPUs (AMD EPYC, Intel Xeon).", "r²SCAN relaxation of the stack in our DFT code, 10 runs (376 atoms): 216 to 503 s each on 16 vCPUs (AMD EPYC, Intel Xeon)."]}